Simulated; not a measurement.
{"formula": "SrZn3In", "space_group": "I4mm", "property": "relaxed structure and formation energy", "method": {"name": "r²SCAN", "program": "dft", "known_error": "On alloys and other crystals with few anions or none in our tests, it missed measured formation enthalpies by 0.05 eV per atom and volumes by 1.5% on average. Its competing phases and elements may have used any of our builds. Put on one zero, their energies agreed within 0.13 meV per atom in nine of ten, but about one magnetic run in fifty ended in another state."}, "notes": ["The hull is built from a list of measured and predicted phases of these elements, in the same method. Most of those were relaxed by a learned potential and then loosely by DFT, which in a few left the potential's cell as it was.", "The states at the Fermi level are averaged over about 0.1 eV.", "A label such as Zn1 counts that element's sites, in the structure's order.", "The formation energy is relative to fcc Sr (ferromagnetic in r²SCAN, unlike the real metal; the moments lower that metal by about 8 meV per Sr atom), hcp Zn and tetragonal In.", "Our list of phases has no other structure of this formula, so none was compared."], "values": {"formation_energy_eV_per_atom": -0.29, "energy_above_hull_meV_per_atom": 71, "cohesive_energy_eV_per_atom": 2.01, "band_gap_eV": 0.0, "states_at_fermi_level_per_eV_per_atom": 0.43, "unenhanced_sommerfeld_coefficient_mJ_per_K2_per_mol_of_atoms": 1.0, "density_g_per_cm3": 6.01, "volume_Å3_per_atom": 22.04, "magnetic_order": "none", "dimensions_of_bonding": 3, "is_polar": true, "nearest_neighbours_Å": {"Zn–Zn": 2.55, "Zn–In": 2.72, "Sr–Zn": 3.42}, "neighbours": {"Sr": "12 Zn (4 at 3.42, 4 at 3.45 and 4 at 3.67 Å) and 4 In at 3.45 Å", "Zn1": "4 Zn at 2.55 Å, 1 In at 2.72 Å and 4 Sr at 3.45 Å", "Zn2": "6 Zn (2 at 2.55 and 4 at 3.17 Å), 2 In at 2.72 Å and 4 Sr (2 at 3.42 and 2 at 3.67 Å) [distorted cuboctahedron]", "In": "5 Zn at 2.72 Å and 4 Sr at 3.45 Å"}, "lowest_mixture_of_other_formulas": [{"formula": "SrZn5", "space_group": "Pnma", "share_of_atoms": 0.523, "formation_energy_eV_per_atom": -0.26, "structure_is_from": "the Materials Project"}, {"formula": "SrIn2", "space_group": "P6_3/mmc", "share_of_atoms": 0.3, "formation_energy_eV_per_atom": -0.621, "structure_is_from": "the Materials Project"}, {"formula": "Sr4Zn51", "space_group": "R-3", "share_of_atoms": 0.177, "formation_energy_eV_per_atom": -0.219, "structure_is_from": "the Materials Project"}], "energy_above_that_mixture_meV_per_atom": 71}, "structure": {"cell": {"a": 4.479, "c": 10.985}, "sites": [["Sr", "2a", 0, 0, 0], ["Zn", "2a", 0, 0, 0.3761], ["Zn", "4b", 0, 0.5, 0.2649], ["In", "2a", 0, 0, 0.624]], "relaxed_in": "r²SCAN", "before_relaxation": {"source": "a calculated one from the Alexandria database", "space_group": "Fmm2", "cell": {"a": 6.318, "b": 6.389, "c": 11.311}, "sites": [["Sr", "4a", 0, 0, 0], ["Zn", "4a", 0, 0, 0.3804], ["Zn", "8b", 0.25, 0.25, 0.2668], ["In", "4a", 0, 0, 0.6239]]}}, "notes_on_the_results": {"notes": ["DFT reaches this structure both by itself and after a learned potential has taken the relaxation's first steps. No distortion of lower symmetry was looked for, except any that an order of spins or orbitals brings, so the crystal may be unstable against one.", "The crystal's relaxation began in space group Fmm2 with 5 atoms in the primitive cell, and ended within 0.03 Å of the higher symmetry of space group I4mm.", "No lower state came from starting with parallel spins."]}, "run_times": {"relaxation_and_ground_state": ["The learned potential PET-MAD, first guess at the structure, which DFT may not use (5 atoms): 13 s on 4 vCPUs (AMD EPYC).", "r²SCAN single point, 5 runs (5 atoms): from 8 s (75 k-points, spin-polarised) to 15 s (288 k-points, spin-polarised, light settings) on 4 vCPUs (AMD EPYC), summing to 57 s.", "r²SCAN relaxation, 2 runs (5 atoms): 13 s (144 k-points, 5 steps) and 25 s (360 k-points, 6 steps) on 4 vCPUs (AMD EPYC).", "r²SCAN relaxation (5 atoms, 864 k-points, 5 steps): 13 s on 16 vCPUs (AMD EPYC).", "r²SCAN single point with band energies (5 atoms, 400 k-points, bands at 184 k-points): 23 s on 4 vCPUs (AMD EPYC).", "Together these used 12 vCPU-minutes."]}}